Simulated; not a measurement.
{"formula": "Na2TbYSe4", "space_group": "P2/m", "property": "electric field gradients and quadrupole couplings", "method": {"name": "r²SCAN+rVV10", "program": "our DFT code", "known_error": "In our tests on 74 crystals, 83 quadrupole couplings of various elements lay typically 10% from the measured ones, and within 25% four times in five, though small ones can be far off."}, "notes": ["The gradients are for atoms at rest. Vzz is the tensor's principal value of largest size. A coupling is the size of eQVzz/h, for the isotope's tabulated quadrupole moment Q (Stone, IAEA, INDC(NDS)-0833, 2021). A site's number counts its element's sites in the structure's order.", "Any hyperfine field from the 4f moments of Tb is left out.", "The remaining notes are on the crystal's structure and ground state.", "Tb is calculated as trivalent, with its 4f electrons held in the core, so their moment and levels are left out. Its PAW file is pslibrary's, regenerated with an added f projector that was set by agreement with VASP.", "The gap in r²SCAN+rVV10 is usually too narrow, but the 4f levels that are left out, above all Pr's and Tb's, can really lie inside a wide gap, and make the real one narrower still."], "structure": {"cell": {"a": 7.131, "b": 4.117, "c": 7.266, "beta": 109.08}, "sites": [["Na", "1a", 0, 0, 0], ["Na", "1e", 0.5, 0.5, 0], ["Tb", "1f", 0, 0.5, 0.5], ["Y", "1g", 0.5, 0, 0.5], ["Se", "2m", 0.245, 0, 0.7337], ["Se", "2n", 0.2561, 0.5, 0.2666]], "relaxed_in": "r²SCAN+rVV10", "starting_structure": "a calculated one from the Alexandria database"}, "values": {"sites": {"Na1": {"Vzz_1e21_V_per_m2": -0.084, "asymmetry": 0.04, "Vzz_axis": "at 52° to its shortest bond (to Se)", "isotope": "23Na", "quadrupole_coupling_size_MHz": 0.212, "highest_NQR_line_MHz": 0.106}, "Na2": {"Vzz_1e21_V_per_m2": -0.089, "asymmetry": 0.02, "Vzz_axis": "at 51° to its shortest bond (to Se)", "isotope": "23Na", "quadrupole_coupling_size_MHz": 0.224, "highest_NQR_line_MHz": 0.112}, "Tb": {"Vzz_1e21_V_per_m2": null}, "Y": {"Vzz_1e21_V_per_m2": 0.65, "asymmetry": 0.04}, "Se1": {"Vzz_1e21_V_per_m2": 0.51, "asymmetry": 0.14}, "Se2": {"Vzz_1e21_V_per_m2": -0.52, "asymmetry": 0.14}}}, "ground_state": {"method": "r²SCAN+rVV10", "program": "our DFT code", "energy_above_hull_meV_per_atom": 0, "magnetic_order_without_4f_moments": "none"}, "notes_on_the_results": {"notes": ["In 10²¹ V/m², Vzz comes out as +1.41 (asymmetry 0.05) at Tb. That isn't given as a value, since the 4f electrons are frozen as a round shell, which leaves out their own gradient."]}, "run_times": {"this_property": ["Our DFT code, r²SCAN+rVV10 single point with electric field gradients (8 atoms, 200 k-points): 27 s on 4 vCPUs (Intel Xeon)."]}}